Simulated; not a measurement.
{"material": "amorphous SiO₂/largely crystalline HfO₂ with an oxide layer of 75% Ge and 25% Sc", "family": "dipole layers between amorphous silica and largely crystalline hafnia", "design": {"dopant": "Ge", "codopant": "Sc", "share": 25}, "added_cations_1e14_per_cm2": {"Ge": 5.44, "Sc": 1.81}, "method": "Learned potentials made this structure. NEP89 quenched the two films, and PET-MAD relaxed them, and then, with every mass set to 25 u, melted the middle of the stack at 5000 K, held it at 3200 K for 4.5 ps, cooled it to 1400 K in 9 ps and then to 100 K, and relaxed it. r²SCAN at 500 eV (PAW, Γ point, dipole correction) then relaxed it for up to 12 steps, towards 0.12 eV/Å. Atoms tagged 0 stayed where the potentials put them, and those tagged 2 moved as one body. The undoped stacks' and crystalline oxides' values were calculated beforehand in the DFT code, with the same PAW files. A threshold shift is the vacuum step of a blank, which is the same stack with a layer of HfO₂, less this stack's.", "check_against_measurements": "This method missed its check: for six elements, differences between mean shifts were 0.32 V off, where 0.25 was allowed and predicting no change gives 0.44. That supports a large change's direction, and not its size. The other quantities are unchecked. No measured shift was compared for Ge. Measured with Sc alone, in other stacks: −0.05 V for a whole film of its oxide, with fixed charge taken out (Adachi et al., ECS Transactions 11(4), 157, 2007).", "limits": "There is no silicon channel, gate metal or fixed charge, and the layer was put at the interface by hand. The potentials have no explicit long-range electrostatics. PET-MAD's energies favour large dipoles more than r²SCAN's do, so it probably exaggerates differences between layers. The slab's free faces can set its gap. The melt's height is fixed by an assumed volume for each oxide, which the added thickness mostly repeats.", "note": "This is one small glass. Its step scatters from glass to glass by 0.6 to 1.2 V, depending on the layer, so only the mean of many is a prediction. A state's shares are as the DFT code divides it among the atoms, and another division would give other shares.", "zero_of_the_shifts": "The blank only adds HfO₂ to HfO₂, which should shift nothing, yet its vacuum step lies 0.26 ± 0.05 V from that of the stack with no layer, for an unknown cause. So the zero of these shifts is unsure by about that much, and those from the blank were mostly more negative than the measured ones. This layer's mean shift is negative from the blank and positive from the stack with no layer, so the calculation doesn't show which way it moves a threshold.", "threshold_shift_of_all_cells_V": {"mean": -0.176, "standard_error": 0.079, "cells": 125, "mean_from_the_stack_with_no_layer": 0.093}, "r2SCAN": {"vacuum_step_hafnia_less_silica_eV": -1.481, "slab_gap_eV": 3.631, "highest_filled_state_shares": {"O": 0.95, "Si": 0.05, "Hf": 0.0, "Ge": 0.0, "Sc": 0.0}, "lowest_empty_state_shares": {"O": 0.56, "Si": 0.05, "Hf": 0.08, "Ge": 0.29, "Sc": 0.02}, "threshold_shift_V": -0.374, "largest_force_left_eV_per_angstrom": 0.06, "dopants": {"Ge": {"effective_coordination_number": 4.1, "oxygen_bond_angstrom": 1.778, "share_of_its_oxygens_on_Si": 0.45, "share_of_its_oxygens_on_Hf": 0.36}, "Sc": {"effective_coordination_number": 4.37, "oxygen_bond_angstrom": 2.046, "share_of_its_oxygens_on_Si": 0.25, "share_of_its_oxygens_on_Hf": 0.62}}, "Si_O_Si_bridges": 42, "oxygens_on_one_Si": 12, "O_O_bonds": 0}, "structure_from_the_learned_potentials": {"cell_angstrom": [10.5, 10.5, 29.0], "elements": "O O O O O O O O O O Si O O Si O Si O Si Si Si O O Si O Si Si O O O O O O O O O Si Si Si Si O O O O Si Si Si Si O O O O O O Si O Si Si Si O Si Si O O O Si O O O O O O O Hf O O Hf O O O Hf Hf O Hf O Hf Hf Hf Hf O Hf O O Hf O O O Hf Hf Hf O O O O O O O O O O O O Hf Hf O Hf Hf O O O Hf O O Hf O O O O O Hf O O O O O O Hf O O Hf O O O O Hf Ge O Ge Ge O O O O O O O Ge O O Ge O Sc O O Ge O Sc O", "tags": "00000010100110011001011100111000000101111111001101010010101110101011111111121122221111221121212211222221111222121122121111112121212212212211222211111111111111111111111", "positions_angstrom": [[5.554, 1.892, 6.226], [6.562, 4.452, 5.718], [10.26, 9.547, 7.664], [0.335, 1.472, 8.782], [4.855, 10.169, 7.591], [3.696, 0.195, 5.25], [8.508, 3.081, 12.429], [0.95, 10.071, 5.337], [8.309, 8.727, 11.011], [6.982, 8.707, 7.692], [5.445, 3.518, 6.52], [0.146, 8.385, 12.253], [4.196, 0.845, 11.393], [2.313, 3.588, 6.154], [0.058, 5.784, 7.929], [3.483, 7.561, 9.707], [3.796, 4.194, 10.524], [0.138, 5.9, 6.315], [1.889, 1.726, 8.386], [4.419, 9.339, 13.935], [4.656, 7.613, 8.496], [2.075, 6.916, 9.234], [8.047, 7.065, 13.997], [7.766, 3.596, 9.805], [2.177, 0.62, 5.71], [10.296, 10.442, 8.992], [5.992, 3.264, 11.706], [4.111, 2.553, 13.563], [7.289, 1.114, 11.164], [8.821, 9.131, 5.633], [3.919, 3.954, 6.062], [5.776, 3.847, 8.11], [0.394, 7.495, 5.965], [2.238, 0.575, 7.318], [6.264, 9.827, 5.45], [4.643, 9.848, 11.071], [7.304, 8.705, 6.078], [5.341, 3.459, 13.188], [0.748, 5.939, 9.418], [8.312, 8.704, 13.912], [8.755, 0.143, 9.387], [6.134, 5.54, 10.108], [1.302, 9.784, 16.474], [2.371, 3.413, 10.623], [7.601, 5.665, 6.16], [6.919, 4.729, 8.914], [8.34, 10.387, 10.922], [3.381, 9.046, 10.363], [7.612, 5.646, 7.783], [4.057, 6.722, 10.973], [9.173, 5.46, 5.714], [9.555, 0.233, 11.985], [2.057, 3.175, 7.701], [10.387, 9.056, 6.121], [0.662, 9.739, 10.146], [5.102, 0.3, 6.106], [4.814, 5.307, 11.021], [5.566, 8.991, 8.456], [2.082, 2.786, 12.077], [0.478, 9.924, 11.767], [7.492, 2.766, 11.223], [7.103, 7.134, 5.623], [4.879, 5.14, 12.77], [1.957, 2.213, 5.288], [9.411, 7.592, 11.5], [1.336, 4.87, 5.804], [5.815, 9.592, 9.952], [5.196, 9.245, 12.49], [1.246, 4.519, 10.1], [10.094, 6.658, 10.339], [2.638, 2.047, 9.749], [6.405, 3.557, 14.364], [4.894, 3.056, 18.432], [6.506, 9.484, 18.064], [1.6, 7.079, 16.483], [1.379, 7.288, 22.218], [3.865, 5.403, 15.322], [8.319, 9.702, 19.769], [8.379, 5.923, 23.694], [10.129, 4.623, 23.322], [4.882, 2.039, 22.221], [4.882, 5.92, 23.69], [10.138, 5.556, 19.604], [8.389, 4.49, 19.858], [1.388, 2.918, 18.335], [8.336, 8.192, 18.322], [6.627, 9.872, 23.32], [6.632, 4.627, 23.321], [8.425, 7.019, 20.035], [6.674, 0.427, 19.664], [6.628, 8.4, 21.928], [3.49, 9.58, 18.024], [1.378, 2.038, 22.222], [1.442, 4.432, 19.842], [1.378, 8.728, 23.743], [8.377, 0.67, 23.697], [4.932, 8.25, 18.665], [10.209, 0.108, 19.635], [10.127, 9.874, 23.321], [3.13, 3.149, 21.936], [10.13, 3.15, 21.934], [8.376, 8.729, 23.74], [4.883, 3.48, 23.747], [3.374, 7.062, 18.2], [1.3, 6.975, 19.895], [10.176, 1.25, 17.914], [4.918, 6.973, 20.192], [4.876, 0.67, 23.692], [10.129, 8.399, 21.931], [3.129, 8.401, 21.93], [10.195, 4.035, 18.141], [8.379, 7.288, 22.215], [3.008, 5.703, 19.637], [10.093, 0.743, 14.864], [4.878, 7.288, 22.216], [3.13, 4.623, 23.323], [1.566, 9.742, 19.723], [1.38, 5.919, 23.691], [6.609, 4.105, 18.106], [6.651, 5.564, 19.604], [9.477, 6.367, 17.719], [1.294, 1.721, 20.022], [1.702, 8.459, 17.934], [2.863, 4.482, 17.675], [8.38, 3.48, 23.747], [8.298, 1.757, 19.936], [10.126, 5.871, 21.735], [8.926, 6.375, 15.135], [8.379, 2.037, 22.222], [5.051, 1.852, 20.063], [1.379, 3.477, 23.75], [3.122, 0.622, 21.736], [3.51, 0.146, 14.021], [3.129, 5.872, 21.736], [10.125, 0.621, 21.737], [3.217, 0.377, 19.628], [4.879, 8.728, 23.744], [6.626, 0.622, 21.736], [6.472, 0.069, 16.347], [4.952, 9.764, 20.067], [1.376, 0.669, 23.695], [6.631, 5.872, 21.733], [6.632, 3.15, 21.933], [3.128, 9.875, 23.321], [2.331, 5.533, 16.253], [1.452, 2.301, 16.368], [9.712, 5.259, 16.286], [4.751, 6.388, 14.171], [4.732, 4.52, 19.747], [3.774, 7.809, 14.026], [5.362, 9.426, 15.27], [6.319, 1.54, 17.775], [8.758, 3.766, 16.08], [0.816, 4.805, 15.66], [6.453, 6.773, 14.28], [3.049, 1.331, 12.676], [1.649, 0.195, 12.454], [3.242, 1.887, 18.264], [0.609, 0.826, 16.342], [8.576, 6.617, 12.521], [8.216, 2.835, 14.349], [7.52, 0.871, 14.782], [10.209, 8.885, 18.403], [8.796, 10.077, 14.823], [8.286, 9.555, 16.45], [8.383, 3.116, 18.332], [6.56, 6.984, 18.158]]}, "structure_after_r2SCAN": {"cell_angstrom": [10.5, 10.5, 29.0], "elements": "O O O O O O O O O O Si O O Si O Si O Si Si Si O O Si O Si Si O O O O O O O O O Si Si Si Si O O O O Si Si Si Si O O O O O O Si O Si Si Si O Si Si O O O Si O O O O O O O Hf O O Hf O O O Hf Hf O Hf O Hf Hf Hf Hf O Hf O O Hf O O O Hf Hf Hf O O O O O O O O O O O O Hf Hf O Hf Hf O O O Hf O O Hf O O O O O Hf O O O O O O Hf O O Hf O O O O Hf Ge O Ge Ge O O O O O O O Ge O O Ge O Sc O O Ge O Sc O", "tags": "00000010100110011001011100111000000101111111001101010010101110101011111111121122221111221121212211222221111222121122121111112121212212212211222211111111111111111111111", "positions_angstrom": [[5.554, 1.892, 6.226], [6.562, 4.452, 5.718], [10.26, 9.547, 7.664], [0.335, 1.472, 8.782], [4.855, 10.169, 7.591], [3.696, 0.195, 5.25], [8.637, 3.148, 12.33], [0.95, 10.071, 5.337], [8.385, 8.729, 11.026], [6.982, 8.707, 7.692], [5.445, 3.518, 6.52], [0.256, 8.372, 12.227], [4.268, 0.886, 11.364], [2.313, 3.588, 6.154], [0.058, 5.784, 7.929], [3.493, 7.576, 9.705], [3.839, 4.184, 10.562], [0.138, 5.9, 6.315], [1.889, 1.726, 8.386], [4.57, 9.434, 13.927], [4.656, 7.613, 8.496], [2.096, 6.927, 9.213], [8.225, 7.139, 13.966], [7.79, 3.593, 9.765], [2.177, 0.62, 5.71], [10.296, 10.442, 8.992], [6.083, 3.258, 11.698], [4.196, 2.63, 13.524], [7.374, 1.117, 11.23], [8.821, 9.131, 5.633], [3.919, 3.954, 6.062], [5.776, 3.847, 8.11], [0.394, 7.495, 5.965], [2.238, 0.575, 7.318], [6.264, 9.827, 5.45], [4.681, 9.877, 11.047], [7.304, 8.705, 6.078], [5.455, 3.498, 13.171], [0.784, 5.937, 9.395], [8.453, 8.771, 13.837], [8.775, 0.158, 9.432], [6.155, 5.555, 10.1], [1.75, 9.863, 16.366], [2.4, 3.418, 10.63], [7.601, 5.665, 6.16], [6.919, 4.729, 8.914], [8.407, 10.384, 10.972], [3.41, 9.062, 10.364], [7.612, 5.646, 7.783], [4.055, 6.728, 10.972], [9.173, 5.46, 5.714], [9.644, 0.203, 12.041], [2.057, 3.175, 7.701], [10.387, 9.056, 6.121], [0.683, 9.738, 10.126], [5.102, 0.3, 6.106], [4.839, 5.331, 11.008], [5.566, 8.991, 8.456], [2.12, 2.794, 12.09], [0.584, 9.911, 11.749], [7.567, 2.773, 11.19], [7.103, 7.134, 5.623], [5.046, 5.198, 12.726], [1.957, 2.213, 5.288], [9.504, 7.596, 11.479], [1.336, 4.87, 5.804], [5.849, 9.601, 9.936], [5.272, 9.284, 12.452], [1.292, 4.531, 10.091], [10.146, 6.666, 10.313], [2.644, 2.054, 9.747], [6.542, 3.579, 14.333], [5.338, 3.109, 18.277], [6.926, 9.549, 17.918], [1.85, 7.093, 16.457], [1.817, 7.355, 22.055], [4.109, 5.431, 15.212], [8.739, 9.757, 19.623], [8.816, 5.989, 23.531], [10.567, 4.69, 23.16], [5.319, 2.106, 22.058], [5.319, 5.986, 23.527], [10.553, 5.615, 19.453], [8.823, 4.548, 19.714], [1.792, 2.978, 18.169], [8.759, 8.267, 18.155], [7.065, 9.938, 23.157], [7.069, 4.693, 23.158], [8.844, 7.086, 19.881], [7.111, 0.483, 19.514], [7.065, 8.466, 21.765], [3.926, 9.668, 17.888], [1.816, 2.104, 22.059], [1.843, 4.484, 19.717], [1.815, 8.795, 23.58], [8.814, 0.737, 23.534], [5.353, 8.319, 18.522], [10.628, 0.169, 19.482], [10.564, 9.94, 23.158], [3.568, 3.215, 21.773], [10.567, 3.216, 21.772], [8.814, 8.795, 23.577], [5.32, 3.546, 23.584], [3.794, 7.142, 18.04], [1.724, 7.045, 19.743], [10.585, 1.306, 17.752], [5.354, 7.032, 20.03], [5.313, 0.736, 23.53], [10.567, 8.466, 21.768], [3.566, 8.467, 21.768], [10.615, 4.114, 17.957], [8.816, 7.354, 22.052], [3.402, 5.763, 19.466], [10.499, 0.724, 14.707], [5.316, 7.354, 22.053], [3.568, 4.69, 23.16], [1.996, 9.811, 19.583], [1.817, 5.985, 23.528], [7.045, 4.174, 17.981], [7.08, 5.64, 19.442], [9.829, 6.421, 17.595], [1.716, 1.779, 19.858], [2.124, 8.538, 17.811], [3.133, 4.581, 17.523], [8.817, 3.547, 23.584], [8.739, 1.808, 19.784], [10.564, 5.937, 21.572], [9.153, 6.503, 15.094], [8.817, 2.103, 22.06], [5.493, 1.924, 19.9], [1.816, 3.544, 23.587], [3.559, 0.688, 21.573], [3.607, 0.201, 14.006], [3.567, 5.939, 21.573], [10.562, 0.688, 21.574], [3.642, 0.453, 19.466], [5.316, 8.794, 23.581], [7.064, 0.688, 21.573], [6.853, 0.133, 16.218], [5.383, 9.833, 19.924], [1.814, 0.735, 23.532], [7.068, 5.938, 21.57], [7.069, 3.217, 21.77], [3.565, 9.941, 23.158], [2.574, 5.574, 16.105], [1.842, 2.364, 16.194], [10.022, 5.347, 16.146], [4.953, 6.472, 14.103], [5.126, 4.593, 19.548], [3.963, 7.892, 14.093], [5.62, 9.59, 15.169], [6.769, 1.611, 17.617], [9.055, 3.862, 15.951], [1.083, 4.901, 15.417], [6.643, 6.83, 14.276], [3.141, 1.373, 12.66], [1.777, 0.184, 12.384], [3.668, 1.985, 18.111], [1.008, 0.876, 16.174], [8.697, 6.614, 12.505], [8.398, 2.963, 14.246], [7.879, 0.959, 14.644], [10.629, 8.951, 18.266], [9.134, 10.151, 14.63], [8.686, 9.648, 16.295], [8.809, 3.177, 18.181], [6.981, 7.054, 18.0]]}, "run_times": ["melt and quench of 2 cells with the learned potential PET-MAD, 64 runs (167 atoms): 2,068 to 11,118 s each on 4 vCPUs (AMD EPYC, Intel Xeon).", "r²SCAN relaxation, 128 runs (167 atoms): 99 to 1,210 s each on 16 vCPUs (AMD EPYC, Intel Xeon).", "HSE06 single point, 4 runs (167 atoms): 429 to 736 s each on 16 vCPUs (AMD EPYC)."]}